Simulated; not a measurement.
{"formula": "BaAg2CuF8", "space_group": "I-4", "property": "magnetic ground state among collinear orders", "method": {"name": "r²SCAN", "program": "dft", "known_error": "On oxides and halides that come out as metals without a U in our tests, it told rightly whether a magnet has a net moment or is an antiferromagnet in 25 of 44, and gave moments to 32 of 38 that have no magnetic order. Its competing phases and elements may have used any of our builds. Put on one zero, their energies agreed within 0.13 meV per atom in nine of ten, but about one magnetic run in fifty ended in another state."}, "notes": ["The moments are spins alone, and a site's is that within a sphere whose radius is about 0.4 of its atom's shortest bond.", "A label such as F2 counts that element's sites, in the structure's order.", "The polarisation is averaged over about 0.1 eV.", "Without a U, r²SCAN can turn an insulating oxide or halide with moments into a metal.", "r²SCAN can give a metal moments that are too large, or that the real one lacks, and can choose the wrong order."], "caution": "Some of these results are doubtful; see the notes after them.", "structure": {"cell": {"a": 5.967, "c": 9.399}, "sites": [["Ag", "2a", 0, 0, 0], ["Ag", "2c", 0, 0.5, 0.25], ["Ba", "2b", 0, 0, 0.5], ["Cu", "2d", 0, 0.5, 0.75], ["F", "8g", 0.0723, 0.3162, 0.0092], ["F", "8g", 0.1389, 0.2141, 0.733]], "relaxed_in": "r²SCAN", "starting_structure": "a calculated one from the Alexandria database"}, "values": {"magnetic_order": "ferromagnetic", "kind_of_order_is_decided_in_this_method": false, "net_moment_μB_per_formula_unit": 0.93, "magnetisation_T": 0.065, "site_moments_μB": {"Cu": 0.73, "F2": 0.06}, "spin_polarisation_at_fermi_level_percent": 45, "list_of_orders": [{"order": "parallel spins", "energy_meV_per_magnetic_atom": 0}, {"order": "spins opposed in none of the Cu–Cu pairs at 5.97 Å and all at 6.32 Å", "energy_meV_per_magnetic_atom": 0.1}, {"order": "spins opposed in all of the Cu–Cu pairs at 5.97 Å and half at 6.32 Å", "energy_meV_per_magnetic_atom": 3.6}, {"order": "spins opposed in half of the Cu–Cu pairs at 5.97 Å and half at 6.32 Å", "energy_meV_per_magnetic_atom": 4.2}]}, "ground_state": {"method": "r²SCAN", "program": "dft", "energy_above_hull_meV_per_atom": 93}, "notes_on_the_results": {"notes": ["By their coarse meshes of k-points, the list's energies can be several meV off.", "The magnetic order is undecided, since the lowest states are too close to rank with confidence. One of them has opposed spins and no net moment, and the values are for another.", "This is the lowest state found from nine collinear starts. The list's distances and energies, per Cu, are from rougher runs with fewer k-points, on the structure relaxed from parallel spins. With the full k-points, and relaxed only where that promised a gain, the best other state lies 0.2 meV per Cu higher. The list leaves out the state without moments, which lies at +450.", "It isn't a half-metal: the minority spin has a gap of 0.21 eV, but the Fermi level lies 0.15 eV above it."]}}